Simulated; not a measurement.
{"formula": "Tl6SeI4", "space_group": "P4/mnc", "property": "the gap and the moments in a hybrid functional", "method": {"name": "a hybrid functional, starting from the crystal as relaxed in r²SCAN+rVV10", "program": "dft", "settings": {"hybrid": "r2SCAN0"}, "run_in": "r²SCAN0", "as_run": ["The DFT code calculated the crystal as relaxed in r²SCAN+rVV10, with no atom moved, in r²SCAN0, which has 25% exact exchange at every range, with the rest of exchange and correlation from r²SCAN."], "in_general": "Bands and any moments are made self-consistent in the hybrid from the ground state's magnetic order, with atoms held and without spin–orbit coupling. The less a crystal screens, the more exact exchange it needs. In our tests against 125 nonmagnetic solids' measured gaps, HSE06 was mostly nearer where PBE0 gave under 5 eV, which averaged 0.5 too wide. PBE0 was nearer above. Beyond 6.5 eV both fell short. The DFT code gives the levels and the moments, and our own scripts find the band edges among them.", "caveats": ["Spin–orbit coupling, which is left out, may narrow this gap. In our tests on 202 insulators with thallium, pooled over methods from PBE and r²SCAN to hybrids and G₀W₀, it took 0.15 eV off the gap in the median, and up to 1.0."]}, "notes": ["The DFT code calculated the crystal as relaxed in r²SCAN+rVV10, with no atom moved, in r²SCAN0, which has 25% exact exchange at every range, with the rest of exchange and correlation from r²SCAN."], "structure": {"cell": {"a": 9.126, "c": 9.696}, "sites": [["Tl", "4e", 0, 0, 0.3064], ["Tl", "8h", 0.1106, 0.3181, 0], ["Se", "2a", 0, 0, 0], ["I", "8g", 0.1632, 0.6632, 0.25]], "relaxed_in": "r²SCAN+rVV10", "starting_structure": "a measured one from the Crystallography Open Database"}, "values": {"band_gap_by_r²SCAN0_in_eV": 2.75}, "notes_on_the_results": {"notes": ["Band gap (r²SCAN0): 2.75 eV, direct, at Γ. Spin–orbit coupling, which is left out, may narrow this gap. In our tests on 202 insulators with thallium, pooled over methods from PBE and r²SCAN to hybrids and G₀W₀, it took 0.15 eV off the gap in the median, and up to 1.0. r²SCAN+rVV10's own gap is 1.67 eV, and direct."]}, "run_times": {"this_calculation": ["r²SCAN0 single point with band energies (22 atoms, 3×3×3 k-mesh, bands at 2 k-points): 79 s on 32 vCPUs (AMD EPYC)."]}}